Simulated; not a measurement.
{"formula": "Eu2(CO3)3", "space_group": "C2", "property": "relaxed structure and formation energy", "method": {"name": "r²SCAN", "program": "dft", "known_error": "On oxides and halides in our tests, it missed measured formation enthalpies by 0.07 eV per atom and volumes by 1% on average. Its competing phases and elements may have used any of our builds. Put on one zero, their energies agreed within 0.13 meV per atom in nine of ten, but about one magnetic run in fifty ended in another state."}, "notes": ["A learned potential took the relaxation's first steps, and DFT finished it. No distortion of lower symmetry was looked for, except any that an order of spins or orbitals brings, so the crystal may be unstable against one.", "The hull is built from a list of measured and predicted phases of these elements, in the same method. Most of those were relaxed by a learned potential and then loosely by DFT, which in a few left the potential's cell as it was.", "A label such as Eu1 counts that element's sites, in the structure's order.", "r²SCAN puts Eu's filled 4f levels too high, which narrows the gap of a compound of divalent Eu or closes it, and its volume can be 5% too small. It also binds trivalent Eu too weakly, by about 0.6 eV for each Eu atom beyond its usual error, in our test against measurement.", "Beside the open 4f shell of trivalent Ce, Eu or Yb, the gap in r²SCAN usually opens at the 4f levels, and was 4 to 8 times too narrow in our tests on five oxides.", "r²SCAN can choose the wrong magnetic order, or give one to a crystal that really has none."], "caution": "Some of these results are doubtful; see the notes after them.", "structure": {"cell": {"a": 13.096, "b": 9.282, "c": 9.263, "beta": 134.79}, "sites": [["Eu", "4c", 0.0273, 0, 0.2516], ["Eu", "4c", 0.0273, 0.4476, 0.3047], ["C", "2a", 0, 0.3088, 0], ["C", "2b", 0, 0.1419, 0.5], ["C", "4c", 0.1658, 0.7244, 0.4057], ["C", "4c", 0.2492, 0.4778, 0.8331], ["O", "2a", 0, 0.4472, 0], ["O", "2b", 0, 0.0027, 0.5], ["O", "4c", 0.0073, 0.2423, 0.1275], ["O", "4c", 0.0135, 0.2079, 0.6334], ["O", "4c", 0.0277, 0.7266, 0.2766], ["O", "4c", 0.129, 0.9714, 0.1095], ["O", "4c", 0.1309, 0.4861, 0.646], ["O", "4c", 0.2308, 0.604, 0.4606], ["O", "4c", 0.2329, 0.8445, 0.4751], ["O", "4c", 0.2466, 0.4764, 0.9693]], "relaxed_in": "r²SCAN", "before_relaxation": {"source": "a guess, made by putting other elements into another crystal's structure, and relaxing or resizing it with learned potentials", "space_group": "I2_13", "cell": {"a": 9.359}, "sites": [["Eu", "8a", 0.0284, 0.0284, 0.0284], ["C", "12b", 0.3377, 0, 0.25], ["O", "12b", 0.4755, 0, 0.25], ["O", "24c", 0.0042, 0.1303, 0.2711]]}}, "values": {"formation_energy_eV_per_atom": -2.181, "energy_above_hull_meV_per_atom": 0, "cohesive_energy_eV_per_atom": 5.95, "band_gap_eV": 0.29, "gap_is_direct": false, "least_direct_gap_eV": 0.32, "density_g_per_cm3": 4.02, "volume_Å3_per_atom": 14.27, "magnetic_order": "ferromagnetic", "kind_of_order_is_decided_in_this_method": false, "net_moment_μB_per_formula_unit": 12.0, "dimensions_of_bonding": 3, "is_polar": true, "nearest_neighbours_Å": {"C–O": 1.27, "Eu–O": 2.4}, "neighbours": {"Eu1 and Eu2": "9 O at 2.40 to 2.62 Å", "C1, C2, C3 and C4": "3 O at 1.27 to 1.29 Å", "O1, O2, O3, O4, O5, O6, O7, O8, O9 and O10": "1 C at 1.27 to 1.29 Å and 2 Eu at 2.40 to 2.62 Å"}, "shortest_distances_of_other_pairs_Å": {"Eu–C": 2.87}, "lowest_mixture_of_other_formulas": [{"formula": "Eu2O2(CO3)", "space_group": "Cmcm", "share_of_atoms": 0.571, "formation_energy_eV_per_atom": -2.635, "structure_is_by_analogy": true}, {"formula": "CO2", "space_group": "Pa-3", "share_of_atoms": 0.429, "formation_energy_eV_per_atom": -1.365, "structure_is_from": "the Materials Project"}], "energy_above_that_mixture_meV_per_atom": -90}, "notes_on_the_results": {"notes": ["The crystal's relaxation began in space group I2_13 with 28 atoms in the primitive cell, and didn't keep that symmetry.", "Through its 9 O, each Eu shares edges with 3 Eu and 3 C, and corners with 3 Eu and 3 C. Through its 3 O, each C shares edges with 2 Eu, and corners with 2 Eu.", "The formation energy is relative to distorted bcc Eu (antiferromagnetic in r²SCAN), graphite and O₂ molecules.", "No other structure of this formula was found to lie lower.", "Its Eu has a moment of about 6 μB, which marks it as trivalent, or nearly so. The real trivalent ion has no moment in its ground state, since its orbital moment, which is left out here, cancels its spin. r²SCAN also puts its one empty majority-spin 4f level at or just above the Fermi level, which closes any real gap or makes it far too narrow.", "The magnetic order is undecided, since an order that lay near or below parallel spins in rougher runs has no final run on this structure.", "The band gap is indirect, from Γ to a point near k = (0.66, 0, −0.59). Both edges of the gap belong to the majority spin. The least direct gap within one spin lies at a point near k = (0.03, 0.04, −0.11). Here k is in the reciprocal axes of the conventional cell."]}, "run_times": {"relaxation_and_ground_state": ["The learned potential PET-OMat, first guess at the structure, which DFT may not use (28 atoms): 9 s on 4 vCPUs (AMD EPYC).", "r²SCAN single point, 3 runs (28 atoms, spin-polarised): from 15 s (3×3×3 k-mesh, light settings) to 45 s (3×3×3 k-mesh) on 4 vCPUs (Intel Xeon), summing to 78 s.", "r²SCAN single point, 16 runs (spin-polarised): from 14 s (28 atoms, 3×3×3 k-mesh, light settings) to 3.3 min (56 atoms, 64 k-points) on 16 vCPUs (Intel Xeon), summing to 13 min.", "r²SCAN relaxation, 3 runs (spin-polarised, 7 steps): from 48 s (28 atoms, 4×4×4 k-mesh) to 1.8 min (56 atoms, 30 k-points) on 16 vCPUs (Intel Xeon), summing to 3.7 min.", "r²SCAN single point (56 atoms, 16 k-points, spin-polarised, light settings): 45 s on 16 vCPUs (Intel Xeon).", "r²SCAN single point (28 atoms, 3×3×3 k-mesh, spin-polarised, light settings): 2.8 min on 4 vCPUs (Intel Xeon).", "r²SCAN relaxation, 2 runs (28 atoms, spin-polarised): 4.7 min (5×5×5 k-mesh, 2 steps) and 14 min (4×4×4 k-mesh, 14 steps) on 16 vCPUs (Intel Xeon).", "r²SCAN single point with band energies, 3 runs (28 atoms, 105 k-points, spin-polarised): from 62 s (bands at 15 k-points) to 96 s (bands at 80 k-points) on 16 vCPUs (Intel Xeon), summing to 4.0 min.", "Together these used 11 vCPU-hours."]}}